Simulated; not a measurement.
{"formula": "As2Te3", "space_group": "C2/m", "property": "point defect", "of": {"defect": "Te on As's site", "site": ["As", "4i", 0.1179, 0, 0.4386]}, "method": {"name": "DD-RSH-CAM supercell at one k-point, with the atoms relaxed from where r²SCAN+rVV10 left them after a search in PBEsol, and corrected for its size, with r²SCAN+rVV10's changes of energy in a larger supercell of 100 atoms", "program": "VASP 6.6.1, with our DFT code for the band gap and the permittivities, and pydefect 0.10.1 for the correction", "known_error": "This sort of defect wasn't checked systematically, but donors' levels deeper than 0.1 eV were 0.4 eV from measured ones on average, and anion vacancies' 0.2 eV; those tests had no larger supercell and no relaxation in the hybrid."}, "notes": ["A DX centre isn't ruled out, since the search has missed that deep state of charge −1 in other such donors. Only the nearest neighbours are listed, so longer bonds may be left out. An element's sites are numbered in the order in which the structure lists them.", "A shallow level's depth isn't the hybrid's own, since the model takes its mass and permittivity from the study in r²SCAN.", "The remaining notes are on the crystal's structure and ground state.", "Without spin–orbit coupling, a narrow gap in r²SCAN+rVV10 of a compound of Sb, Te, Hg or Tl can be too wide as well as too narrow.", "With spin–orbit coupling a gap in r²SCAN+rVV10 is usually too narrow, so it needn't be nearer the real one than the gap without."], "structure": {"cell": {"a": 14.624, "b": 4.022, "c": 9.994, "beta": 94.77}, "sites": [["As", "4i", 0.1179, 0, 0.4386], ["As", "4i", 0.295, 0, 0.8586], ["Te", "4i", 0.1284, 0, 0.9681], ["Te", "4i", 0.2787, 0, 0.336], ["Te", "4i", 0.465, 0, 0.712]], "relaxed_in": "r²SCAN+rVV10", "starting_structure": "a measured one from the Crystallography Open Database"}, "values": {"host_band_gap_eV": 0.63, "stable_charges": [1, 0], "further_charges_may_be_stable": true, "transition_levels": [{"charges": "+1/0", "above_valence_band_eV": 0.63, "below_conduction_band_eV": 0.0, "kind": "shallow donor"}]}, "ground_state": {"method": "r²SCAN+rVV10", "program": "our DFT code", "energy_above_hull_meV_per_atom": 0, "magnetic_order": "none"}, "notes_on_the_results": {"notes": ["Charges from +1 to −1 were calculated, in a supercell of 50 atoms whose images lie 10.0 Å apart. There, at one mean-value k-point, away from Γ, VASP relaxed 27 defect structures with PBEsol, and then, with r²SCAN+rVV10, the best at each charge that the defect held. A relaxation stops, often at its first step in the second functional, once it is predicted to gain under 4 meV more in the first or 8 meV in the second, and that gain is counted. One that runs out of steps may have up to 50 meV left. The size correction (after Kumagai and Oba) uses a static permittivity of 21 to 137 by axis. Each of two sites of As had its own search through the charges. The numbers here are for the site As1, on which the defect costs least in r²SCAN+rVV10, to within 0.05 eV, at a charge of −1.", "VASP then relaxed the perfect cell and three of the defect's structures in DD-RSH-CAM, on the same lattice but without dispersion forces. The perfect cell's atoms moved by up to 0.04 Å, which gained 0.07 eV, and the defect's structures were given the same moves beforehand. The valence-band top is the perfect cell's highest level, moved by r²SCAN's step from its k-point to the true top, and the gap of 0.6 eV is DD-RSH-CAM's by our DFT code. These values leave out spin–orbit coupling, which narrows the ground state's gap by 0.14 eV. DD-RSH-CAM's share of exact exchange falls from 100% at short range to 3% at long range, which is the inverse of the crystal's electronic permittivity, and is half way between at 0.4 Å.", "With r²SCAN+rVV10, VASP also relaxed the states that are stable or nearly so in a larger supercell, of 100 atoms whose images lie 14.6 Å apart, and corrected them likewise. That changed their energies by −0.05 eV at +1, +0.08 eV at 0 and +0.39 eV at −1. DD-RSH-CAM wasn't run in that cell, and its energies at those charges are given the same changes. A still larger cell might move a level by up to as much again, either way.", "As the Fermi level rises through the gap, the defect's charge goes from +1 to 0. (+1/0) is shallow: no deeper state of its electron was found, and a hydrogen-like model with a calculated band mass of 0.18 free-electron masses binds it by under 0.01 eV. No negative state was found to be stable in the gap (though the crossing (+1/−1) lies only 0.03 eV inside the conduction band).", "Counting from the valence-band top, the study from r²SCAN+rVV10's energies, in HSE06's gap of 0.8 eV, has (+1/−1) at 0.74 eV. That puts (+1/−1) 0.02 eV below HSE06's conduction-band bottom.", "At a charge of +1, it has 3 Te at 2.76 to 2.87 Å, where As had 3 Te at 2.62 to 2.73 Å.", "At a charge of −1 it can rearrange, but the best such structure that was found misses being stable by 0.06 eV where it comes nearest: it has 3 Te at 2.74 to 3.27 Å and 1 As at 3.12 Å, where As had 4 Te at 2.62 to 3.31 Å, and lies 0.9 Å off the site.", "The defect's own relaxation in DD-RSH-CAM gained 0.02 eV at +1, 0.01 eV at 0 and 0.02 eV at −1.", "The levels on the other site are only for information, and are from r²SCAN+rVV10's energies in the first supercell, counted from HSE06's valence-band top. On As2 it costs 0.02 eV less in mid-gap, and has (+1/−1) at 0.66 eV."]}, "run_times": {"this_property": ["Our DFT code, r²SCAN DFPT permittivity and Born charges with their ground state (10 atoms, 120 k-points, 1,120-point k-mesh for the density and further k-points of its own for the field's response): 10 s on one H100 GPU.", "Our DFT code, RPA@r²SCAN dielectric matrix at one q-point with its ground state (10 atoms, 3 k-points, 1,222 empty bands, 150 eV screening cutoff): 33 s on 16 vCPUs (AMD EPYC).", "Our DFT code, DD-RSH-CAM single point (10 atoms, 60 k-points): 5.1 min on 16 vCPUs (AMD EPYC).", "Our DFT code, DD-RSH-CAM's screened stand-in single point with band energies (10 atoms, 60 k-points, bands at 12 k-points): 3.2 min on 16 vCPUs (AMD EPYC).", "Our DFT code, r²SCAN single point, 2 runs (10 atoms): 6 s (40 k-points) and 16 s (120 k-points) on 4 vCPUs.", "Our DFT code, r²SCAN single point with band energies, 2 runs (10 atoms, 96 k-points): 3 s (bands at 26 k-points) and 3 s (bands at 141 k-points) on one H100 GPU.", "Our DFT code, r²SCAN single point with band energies, 2 runs (10 atoms, 96 k-points): 7 s (bands at 86 k-points) and 7 s (bands at 70 k-points) on 16 vCPUs (AMD EPYC).", "Our DFT code, r²SCAN single point with band energies (10 atoms, 81 k-points, bands at 4 k-points): 10 s on 4 vCPUs (Intel Xeon 6975P-C).", "Our DFT code, HSE06 single point with band energies (10 atoms, 60 k-points, bands at 12 k-points): 4.5 min on 16 vCPUs (AMD EPYC).", "Our DFT code, r²SCAN DFPT Γ-point phonons, permittivity and Born charges with their ground state (10 atoms, 120 k-points, 1,120-point k-mesh for the density and further k-points of its own for the field's response): 12 s on one H100 GPU.", "pydefect, finite-size charge corrections, 28 runs: 2 to 5 s each on 4 vCPUs, summing to 83 s.", "Its runs, timed or not, include those on the perfect crystal, and the semilocal search for the defect's structures."]}}